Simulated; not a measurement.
{"formula": "SrSnB12", "space_group": "Fm-3m", "property": "refractive index and optical absorption", "method": {"name": "r²SCAN by independent particles, moved to HSE06's gap, without excitons, local fields, phonons or spin–orbit coupling", "program": "dft", "known_error": "In our tests on 54 crystals with direct gaps over 1.2 eV, it missed the refractive index measured below the gap by 3% on average, while Abbe numbers were about a quarter too high, and absorption near the edge was often only half the measured."}, "caution": "Some of these results are doubtful; see the notes after them.", "structure": {"cell": {"a": 8.382}, "sites": [["Sr", "4a", 0, 0, 0], ["Sn", "4b", 0.5, 0.5, 0.5], ["B", "48g", 0.1015, 0.25, 0.25]], "relaxed_in": "r²SCAN", "starting_structure": "a calculated one from the Alexandria database"}, "values": {"refractive_index_at_long_wavelengths": 3.11, "electronic_permittivity": 9.65, "refractive_index_at_589_nm": 3.44, "abbe_number": null, "onset_of_direct_absorption_at_1_per_μm_eV": 2.6, "onset_above_band_gap_eV": 1.7, "onset_of_direct_absorption_at_10_per_μm_eV": 3.23, "direct_absorption_at_589_nm_per_μm": 0.024, "efficiency_of_an_ideal_solar_cell_0.5_μm_thick_by_direct_absorption_percent": 3.3}, "ground_state": {"method": "r²SCAN", "program": "dft", "energy_above_hull_meV_per_atom": 102, "magnetic_order": "none"}, "notes_on_the_results": {"notes": ["Every transition is moved up by 0.37 eV, which makes the least direct gap 0.91 eV, as in HSE06. That is also its band gap.", "The transition across r²SCAN's least direct gap, at X, is forbidden or nearly so: its Kane energy 2|p|²/m is under 0.01 eV. The first transition at that point whose mean Kane energy is 1 eV or more lies 2.78 eV higher.", "Direct absorption that is under 1 per μm, but can still matter in a thick piece, begins at the least direct gap of 0.91 eV.", "Up to 8 eV, the mean ε₂, smoothed by 0.1 eV, has peaks of 20 at 3.9 eV and 7.8 at 7.4 eV.", "Light of 589 nm lies above the direct gap, so the index there is the real part of a complex one, which we haven't tested and which can change fast with the wavelength. The index rises by 0.3287 from 656 to 486 nm, for an Abbe number of 7.4, which doesn't count, since the crystal absorbs at or near those wavelengths.", "Sunlight (AM1.5G) offers 52.1 mA/cm² above the band gap of 0.91 eV, of which a film 500 nm thick on a mirror, with no reflection at its front, absorbs 6.4. With only the radiative loss of a perfect absorber with that gap, a film's efficiency would be 3.3%.", "The onsets share the error of HSE06's gap. In our tests on 27 semiconductors to which it gave under 1 eV, HSE06 missed the measured gap by 0.2 eV on average.", "The remaining notes are on the crystal's structure and ground state.", "At its size, the gap in r²SCAN is typically 20 to 40% too narrow, by our tests, and can be under half the real one."]}, "run_times": {"this_property": ["HSE06 single point with band energies (14 atoms, 5×5×5 k-mesh, bands at 1 k-point): 9 s on 16 vCPUs (AMD EPYC).", "r²SCAN single point with independent-particle optics (14 atoms, 6×6×6 k-mesh, 71 bands, k·p interpolation between the k-points): 20 s on 4 vCPUs (AMD EPYC).", "r²SCAN single point with independent-particle optics (14 atoms, 6×6×6 k-mesh, 1 k-point for the optics, 23 empty bands): 5 s on 4 vCPUs (AMD EPYC).", "Together these used 4.1 vCPU-minutes."]}}